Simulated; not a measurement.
{"formula": "La2Cu2Si", "space_group": "C2/m", "property": "electric field gradients and quadrupole couplings", "method": {"name": "r²SCAN", "program": "dft", "known_error": "These runs use the DFT code's usual PAW data, as the ground state did."}, "notes": ["The gradients are for atoms at rest. Vzz is the tensor's principal value of largest size. A coupling is the size of eQVzz/h, for the isotope's tabulated quadrupole moment Q (Stone, IAEA, INDC(NDS)-0833, 2021). A site's number counts its element's sites in the structure's order.", "The gradients are those of the magnetic state, whose order, uneven filling of the orbitals or slight distortion can give a site a gradient or an asymmetry that the structure's symmetry forbids. Where it makes a site's atoms differ, the largest is given. An NQR line leaves out the hyperfine field of that order, which would split it."], "caution": "Some of these results are doubtful; see the notes after them.", "structure": {"cell": {"a": 11.022, "b": 4.192, "c": 11.169, "beta": 116.08}, "sites": [["La", "4i", 0.0999, 0, 0.3941], ["La", "4i", 0.3061, 0, 0.8655], ["Cu", "4i", 0.0395, 0, 0.909], ["Cu", "4i", 0.3942, 0, 0.3838], ["Si", "4i", 0.4217, 0, 0.177]], "relaxed_in": "r²SCAN", "starting_structure": "a calculated one from the Alexandria database"}, "values": {"sites": {"La1": {"Vzz_1e21_V_per_m2": 10.5, "asymmetry": 0.06, "isotope": "139La", "quadrupole_coupling_size_MHz": 52.1, "highest_NQR_line_MHz": 11.2}, "La2": {"Vzz_1e21_V_per_m2": -8.74, "asymmetry": 0.01, "isotope": "139La", "quadrupole_coupling_size_MHz": 43.5, "highest_NQR_line_MHz": 9.33}, "Cu1": {"Vzz_1e21_V_per_m2": 9.38, "asymmetry": 0.1, "Vzz_axis": "at 88° to its shortest bond (to Si)", "isotope": "63Cu", "quadrupole_coupling_size_MHz": 49.9, "highest_NQR_line_MHz": 25.0}, "Cu2": {"Vzz_1e21_V_per_m2": -6.26, "asymmetry": 0.53, "Vzz_axis": "at 19° to its shortest bond (to Si)", "isotope": "63Cu", "quadrupole_coupling_size_MHz": 33.3, "highest_NQR_line_MHz": 17.4}, "Si": {"Vzz_1e21_V_per_m2": 1.11, "asymmetry": 0.22}}}, "ground_state": {"method": "r²SCAN", "program": "dft", "energy_above_hull_meV_per_atom": 60, "magnetic_order": "ferromagnetic", "kind_of_order_is_decided_in_this_method": false}, "notes_on_the_results": {"notes": ["By Löwdin's projections in the DFT code, Cu1's d orbitals hold 9.68 electrons, and dxy + dx²−y² − (dxz + dyz)/2 − dz² is −0.02, with z along the axis of Vzz; Cu2's d orbitals hold 9.70 electrons, and dxy + dx²−y² − (dxz + dyz)/2 − dz² is +0.01, with z along the axis of Vzz. These counts move charge from anions to cations, so they compare only between sites with like neighbours, and to about 0.03 electron. A positive imbalance makes Vzz more positive, but uneven p orbitals, which aren't counted, often outweigh it.", "At La1, La2 and Si, a coarser mesh of k-points may change the gradient by up to a quarter, or by 0.04 × 10²¹ V/m² where it is small.", "The remaining notes are on the crystal's structure and ground state.", "The magnetic order is undecided, since the lowest states are too close to rank with confidence. DFT often gives a metal weak moments that the real one lacks, so this one's may not be real."]}, "run_times": {"this_property": ["r²SCAN single point with electric field gradients (10 atoms, 1,800 k-points, spin-polarised): 5.2 min on 16 vCPUs (Intel Xeon).", "r²SCAN single point with electric field gradients on a coarser k-mesh as a check (10 atoms, 960 k-points, spin-polarised): 2.4 min on 16 vCPUs (Intel Xeon).", "r²SCAN single point, 2 runs (10 atoms, 480 k-points, spin-polarised): 1.9 to 2.0 min each on 16 vCPUs.", "Together these used 3.0 vCPU-hours."]}}